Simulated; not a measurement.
{"formula": "Pr2Ru3Ge5", "space_group": "P4/mnc", "property": "core-level shift in X-ray photoemission", "of": {"line": "Ru 3d", "reference": "ruthenium, in space group 194"}, "method": {"name": "r²SCAN without spin–orbit coupling, with a core electron lifted to the Fermi level on one atom in a supercell of 80 atoms, and the valence electrons relaxed (ΔSCF). Our own script subtracts the reference crystal's result", "program": "VASP 6.6.1", "known_error": "In our tests on 43 lines of metals it missed the measured shifts by 0.3 eV on average, and Pd's and Pt's in intermetallics were about 0.6 too high."}, "notes": ["The sites of Ru are numbered as the structure lists them, and a value without a site is the mean over its atoms.", "A positive shift is a higher binding energy than the reference's. The initial-state part is from the level's depth in the ground state, and the screening part is positive where the hole is screened less well than in the reference. Satellites, vibrations and surfaces are left out.", "The level's depth is from the crystal's own cell, and the screening part from two runs of the supercell with the same settings, with the hole and without. There the hole's atom is a species of its own, and the others may have softer PAW files.", "The reference was calculated at its measured structure.", "The remaining notes are on the crystal's structure and ground state.", "Pr is calculated as trivalent, with its 4f electrons held in the core, so their moment and levels are left out. Its PAW file is pslibrary's, regenerated with an added f projector that was set by agreement with VASP."], "structure": {"cell": {"a": 11.076, "c": 5.923}, "sites": [["Pr", "8h", 0.0704, 0.2342, 0], ["Ru", "4d", 0, 0.5, 0.25], ["Ru", "8h", 0.3557, 0.6238, 0], ["Ge", "4e", 0, 0, 0.2661], ["Ge", "8g", 0.1745, 0.6745, 0.25], ["Ge", "8h", 0.18, 0.4727, 0]], "relaxed_in": "r²SCAN", "starting_structure": "a measured one from the Crystallography Open Database"}, "values": {"binding_energy_from_the_fermi_level_eV": 279.33, "binding_energy_shift_eV": -0.67, "initial_state_part_eV": -0.83, "screening_part_eV": 0.16, "binding_energy_from_the_fermi_level_by_site_eV": {"Ru1": 279.32, "Ru2": 279.33}, "binding_energy_shift_by_site_eV": {"Ru1": -0.68, "Ru2": -0.67}, "initial_state_part_by_site_eV": {"Ru1": -0.88, "Ru2": -0.81}, "screening_part_by_site_eV": {"Ru1": 0.2, "Ru2": 0.14}, "counted_from": "the Fermi level", "reference_counted_from": "the Fermi level"}, "ground_state": {"method": "r²SCAN", "program": "our DFT code", "energy_above_hull_meV_per_atom": 0, "magnetic_order_without_4f_moments": "none"}, "run_times": {"this_property": ["VASP, r²SCAN ground state with its core levels, 2 runs: 35 s (2 atoms, 9,216 k-points) and 32 min (40 atoms, 160 k-points) on 16 vCPUs (AMD EPYC).", "VASP, r²SCAN ΔSCF core-level binding energy from a ground state and a core-hole run, 3 runs: from 7.2 min (36 atoms, 4×4×4 k-mesh) to 54 min (80 atoms, 3×3×3 k-mesh) on 16 vCPUs (AMD EPYC), summing to 84 min.", "Together these used 31 vCPU-hours.", "Its runs, timed or not, include those on its reference."]}}